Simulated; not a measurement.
{"material": "amorphous Ge₂₉Sb₂₇Te₂₄Se₂₀", "family": "selector and phase-change alloys", "design": {"base": "Ge", "second": "Te", "second_percent": 24, "third": "Sb", "third_percent": 27, "fourth": "Se", "fourth_percent": 20}, "nominal_atomic_percent": {"Ge": 29.0, "Sb": 27.0, "Se": 20.0, "Te": 24.0}, "method": "A learned potential (a NEP) cooled 6 melts of about 100 atoms (starting temperature 1200 K) at 0.7 K/ps, under 0.3 GPa, and another, PET-MAD, annealed them. r²SCAN+rVV10 then relaxed each glass's atoms and volume at 0 K. The melts were cooled under a load, which was chosen to bring six trial glasses near their measured densities. So fast a quench leaves more disorder than a real glass has, and the composition may really crystallise or unmix. The cells were relaxed in r²SCAN+rVV10 at one k-point, without spin, first by VASP and then more tightly by our DFT code, which moved a cell's atoms by up to 0.10 Å. The density, the neighbours, the spectrum and HSE06's levels are our DFT code's, of the cells as it left them. The moduli, the formation energy and any dielectric constant are VASP's, of the cells as VASP had left them. A cell counts as relaxed if no force is over 0.15 eV/Å. A learned potential proposes how the ions follow a strain or a field, and directions in which it slides are pinned. That can leave one cell's modulus a fifth too high. The moduli are Voigt's averages, an upper bound. Neighbours are counted within 0.4 Å of the sum of their covalent radii but not across four-membered rings, and their means are over the atoms. The mean bond length averages each kind of bond's median. The formation energy is from the elements' crystals and molecules, whose runs had their own cutoff and k-meshes, with no correction. The electrons' responses are plain r²SCAN's. The spectrum is our DFT code's, of independent electrons on a 2×2×2 mesh, with the empty bands raised by HSE06's shift. Tauc's line is fitted where α is 100,000 to 400,000 per cm. The index is at 1550 nm, from that spectrum alone. The index leaves out the defects' absorption, below the Tauc gap or under 0.25 eV in r²SCAN. A nearly gapless cell's index can be a fifth from the others'. In plain r²SCAN the mean gap of the cells is 0.47 eV at Γ, but 0.25 eV on the spectrum's mesh, so a gap at Γ can overstate a cell's band gap.", "check_against_measurements": {"summary": "Against measurements on chalcogenide films and glasses, this method's mean error, and its root-mean-square error in a change, were: density 3% low and 4% (32 cases, and 1 with no value); Young's modulus 14% low and 20% (32 cases); index 7% high and 11% (18 cases); dielectric constant κ 4% high and 24% (8 cases, and 2 with no value); Tauc gap 22% low and 29% (27 cases). Over amorphous materials of all sorts, they were 1% high and 2% for 50 bond lengths, and 1% high and 13% for 53 coordination numbers. Between like materials the Tauc gap did no better than predicting no change. There were too few cases to judge dielectric constant κ. No formation energy or thermal conductivity was compared. The check didn't have our DFT code's relaxation, spectra and levels, so the errors with those are untested.", "properties": {"density": {"bar": "met", "least_change_taken_as_resolved": "10%"}, "Young's modulus": {"bar": "missed, with an error in a change of 20%, against a bar of 13% and 44% for predicting no change", "least_change_taken_as_resolved": "22%"}, "refractive index": {"bar": "missed, with an error in a change of 11%, against a bar of 3.5% and 22% for predicting no change", "least_change_taken_as_resolved": "13%"}, "mean bond length": {"bar": "missed, with an error in a change of 2.7% among films, against a bar of 2% and 22% for predicting no change", "least_change_taken_as_resolved": "4%"}, "mean coordination number": {"bar": "missed, with an error in a change of 13% (15% among films), against a bar of 10% and 69% for predicting no change", "least_change_taken_as_resolved": "17%"}}, "failed": {"Tauc gap, between like materials": "an error in a change of 29%, against a bar of 9% and 24% for predicting no change"}}, "density_g_per_cm3": {"mean": 5.436, "standard_error": 0.013, "cells": 6}, "youngs_modulus_gpa": null, "refractive_index": {"mean": 4.538, "standard_error": 0.07, "cells": 6}, "static_dielectric_constant": {"mean": 33.458, "standard_error": 3.745, "cells": 2}, "tauc_gap_ev": {"mean": 0.542, "standard_error": 0.033, "cells": 6}, "mean_coordination": {"mean": 2.94, "standard_error": 0.016, "cells": 6}, "mean_bond_length_angstrom": {"mean": 2.666, "standard_error": 0.006, "cells": 6}, "formation_energy_ev_per_atom": {"mean": -0.008, "standard_error": 0.002, "cells": 6}, "reuss_lower_bound_on_youngs_modulus_gpa": null, "neighbours": {"Ge": {"Ge": {"number": 0.736, "median_distance_angstrom": 2.515}, "Sb": {"number": 0.69, "median_distance_angstrom": 2.705}, "Se": {"number": 1.132, "median_distance_angstrom": 2.435}, "Te": {"number": 1.144, "median_distance_angstrom": 2.669}}, "Sb": {"Ge": {"number": 0.741, "median_distance_angstrom": 2.705}, "Sb": {"number": 1.16, "median_distance_angstrom": 2.917}, "Se": {"number": 0.451, "median_distance_angstrom": 2.652}, "Te": {"number": 0.827, "median_distance_angstrom": 2.867}}, "Se": {"Ge": {"number": 1.642, "median_distance_angstrom": 2.435}, "Sb": {"number": 0.608, "median_distance_angstrom": 2.652}}, "Te": {"Ge": {"number": 1.382, "median_distance_angstrom": 2.669}, "Sb": {"number": 0.931, "median_distance_angstrom": 2.867}}}, "spectrum": {"note": "Near and below the gap it includes the defect states that so fast a quench leaves. There one cell's transition can dominate, and so coarse a mesh can exaggerate it. Points that those lowest transitions dominate are left out.", "photon_energy_ev": [1.0, 1.5, 2.0, 2.5, 3.0, 3.5], "epsilon_2": [6.441, 11.95, 14.636, 16.067, 16.322, 15.48]}, "each_cells_hse06_gap_between_levels_at_gamma_ev": [0.424, 0.632, 0.749, 0.71, 0.645, 0.941], "hse06_shift_of_the_spectrum_ev": 0.269, "each_cells_refractive_index": [4.398, 4.612, 4.767, 4.512, 4.645, 4.301], "notes_on_the_results": {"why_null": "Values of youngs_modulus_gpa and reuss_lower_bound_on_youngs_modulus_gpa that aren't known to be sound are left out.", "remarks": ["Cell 1 gave no response to a field. As VASP had left it, its gap in r²SCAN is under 0.25 eV, which is too narrow for a finite field.", "Cell 3 gave no response to a field. As VASP had left it, its gap in r²SCAN is under 0.25 eV on the spectrum's finer mesh, which is too narrow for a finite field, and its response is left out.", "HSE06's highest filled and lowest empty levels at Γ may be a defect's.", "HSE06's shift is how much further apart it puts the six levels on each side of the gap, on average, than r²SCAN does.", "Tauc's line is fitted to the cells' mean r²SCAN spectrum of independent electrons, raised by HSE06's shift, where α is 100,000 to 400,000 cm⁻¹.", "The cells that have a spectrum have a mean density of 5.436 g/cm³.", "These cells' mean spectrum absorbs at the index's wavelength (α is about 30,000 cm⁻¹), so that figure is the real part."]}, "run_times": ["melt and quench on a learned NEP in LAMMPS, and an anneal on PET-MAD-S 1.6, 6 runs (96 to 104 atoms): 970 to 1,505 s each on 4 vCPUs (AMD EPYC).", "r²SCAN+rVV10 relaxation in our DFT code, 6 runs (96 to 104 atoms): 66 to 120 s each on 8 vCPUs (AMD EPYC).", "r²SCAN optical spectrum and HSE06 levels in our DFT code, 6 runs (96 to 104 atoms): 121 to 299 s each on 16 vCPUs (AMD EPYC, Intel Xeon)."]}